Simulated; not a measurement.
{"formula": "TiW", "space_group": "Cmmm", "property": "magnetic moments under pressure", "method": {"name": "r²SCAN, from cells of slightly less and more volume with the shape and atoms relaxed, at 0 K", "program": "dft", "known_error": "In our tests of r²SCAN on three strongly magnetic metals, the net moment's fall with pressure was within 12% of the measured one in two of them, but three times too small in YFe₂, and in 29 crystals whose d ln m/d ln V was 1 or more, another meta-GGA found no magnetic order in half, and typically differed by a factor of two in the rest."}, "notes": ["The values leave out spin–orbit coupling."], "caution": "The crystal's structure or ground state is in some doubt; see the notes after the results.", "structure": {"cell": {"a": 3.172, "b": 4.519, "c": 4.466}, "sites": [["Ti", "2a", 0, 0, 0], ["W", "2c", 0.5, 0, 0.5]], "relaxed_in": "r²SCAN", "starting_structure": "a calculated one from the Materials Project"}, "values": {"log_moment_slope_with_log_volume": null, "hydrostatic_bulk_modulus_GPa": 199}, "ground_state": {"method": "r²SCAN", "program": "dft", "energy_above_hull_meV_per_atom": 68, "magnetic_order": "ferromagnetic", "kind_of_order_is_decided_in_this_method": false}, "notes_on_the_results": {"notes": ["With 2% less and more volume (steps of 0.02 in ln V), and the shape and atoms relaxed, in the same magnetic order, the pressure changes by +4.20 and −3.77 GPa, which is a bulk modulus of 199 GPa. Each 1% of volume changes a by 0.34%, b by 0.23% and c by 0.43%.", "The moments are lost when squeezed, so no slope is given. From the squeezed cell to the stretched one, the integral of the spin density's size is 0.000, 0.075 and 0.187 μB per atom.", "The remaining notes are on the crystal's structure and ground state.", "Another structure of this formula, one from OQMD in space group Cmmm too but with its atoms arranged differently, lies 23 meV per atom below the crystal.", "The magnetic order is undecided, since the lowest states are too close to rank with confidence. DFT often gives a metal weak moments that the real one lacks, so this one's may not be real.", "The moments vanish in a run with spin–orbit coupling, so the magnetic order that is given may exist only without it."]}, "run_times": {"this_property": ["r²SCAN relaxation in a fixed cell, 10 runs (2 atoms, 6,912 k-points, spin-polarised, 1 step): 13 to 20 s each on 16 vCPUs (AMD EPYC), summing to 2.6 min."]}}